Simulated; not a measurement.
{"formula": "LaAcO2Se", "space_group": "I4mm", "property": "effective masses", "method": {"name": "r²SCAN without spin–orbit coupling or phonons, as the bare bands' conductivity masses, averaged over each edge's carriers at 300 K", "program": "The DFT code and BoltzTraP2 26.3.1", "known_error": "In our tests against HSE06 with spin–orbit coupling, r²SCAN's mean masses were 8% off for the electrons of 12 semiconductors and 13% off for the holes of nine, which were mostly too light."}, "notes": ["A carrier's mass is the harmonic mean over directions.", "The distance to the next band is the least at one k-point, among the states within 0.1 eV of the edge.", "Spin–orbit coupling on its heavy atoms can change the masses markedly.", "Coordinates of k are in the reciprocal axes of the conventional cell.", "The remaining notes are on the crystal's structure and ground state.", "The gap in r²SCAN is typically 20 to 30% too narrow, by our tests.", "With spin–orbit coupling a gap in r²SCAN is usually too narrow, so it needn't be nearer the real one than the gap without."], "structure": {"cell": {"a": 4.087, "c": 13.022}, "sites": [["La", "2a", 0, 0, 0], ["Ac", "2a", 0, 0, 0.3038], ["O", "4b", 0, 0.5, 0.4077], ["Se", "2a", 0, 0, 0.6531]], "relaxed_in": "r²SCAN", "starting_structure": "a calculated one from the Alexandria database"}, "values": {"electron_mass_mₑ": 0.72, "electron_masses_by_direction_mₑ": {"in the ab plane": 0.53, "along c": 2.4}, "electron_density_of_states_mass_mₑ": 0.81, "effective_density_of_conduction_states_at_300_K_per_cm3": 1.8e+19, "conduction_bottom_at": "zone-boundary point k = (0, 0, 1)", "distance_to_the_next_conduction_band_eV": 0.27, "hole_mass_mₑ": 0.86, "hole_masses_by_direction_mₑ": {"in the ab plane": 0.63, "along c": 2.9}, "hole_density_of_states_mass_mₑ": 3.7, "effective_density_of_valence_states_at_300_K_per_cm3": 1.8e+20, "valence_top_at": "Γ", "distance_to_the_next_valence_band_eV": 0.0}, "ground_state": {"method": "r²SCAN", "program": "dft", "energy_above_hull_meV_per_atom": 7, "magnetic_order": "none"}, "notes_on_the_results": {"notes": ["Two bands meet at the valence top, to within 5 meV."]}, "run_times": {"this_property": ["r²SCAN single point with band energies, 7 runs (5 atoms, 100 k-points): from 8 s (bands at 1 k-point) to 46 s (bands at 320 k-points) on 4 vCPUs (Intel Xeon), summing to 3.1 min.", "BoltzTraP2, band interpolation and Boltzmann transport (5 atoms, 4 bands, 703 irreducible k-points): 25 s on 4 vCPUs (AMD EPYC).", "Together these used 14 vCPU-minutes."]}}